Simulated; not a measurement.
{"title": "On LaF₃(0001), one La atom takes 2 N₂H₄", "sort": "ligand addition", "process": "A model of a step in thermal atomic layer etching. Materials and reagents are varied systematically, so this pair needn't be a known or workable etch.", "surface": "LaF₃(0001). The reacting atom is one of the top La atoms, chosen for its low coordination. It starts with 9 F as neighbours, of which no F is terminal.", "notation": "Each energy is that of its equation's right side less the left, so it's negative where energy is released. What isn't in square brackets is a gas.", "series": [{"series": "On fluorides and fluorinated surfaces, a metal atom takes 2 N₂H₄", "what_changes": "the surface", "here": "LaF₃(0001)"}, {"series": "On LaF₃(0001), one La atom takes 2 of a neutral base", "what_changes": "the ligand", "here": "N₂H₄"}, {"series": "On LaF₃(0001), one La atom takes one N₂H₄ after another", "what_changes": "their number", "here": 2}], "method": {"slab": "The slab was cut from the crystal, at r²SCAN+rVV10's lattice, as a stoichiometric and nonpolar one whose ending the learned potential PET-MAD chose. Both its sides were relaxed in r²SCAN+rVV10 before its lowest atoms were held. For this record DFT relaxed all but the 24 held atoms of the slab's 108 (La₂₇F₈₁), in a periodic cell of 12.39 by 12.39 Å at 60° (1.33 nm²) that is 30 Å high.", "dft": "Plane-wave PAW DFT in our DFT code, with a cutoff of 570 eV (around which the plane waves fade out), the Γ point alone, Gaussian smearing of 0.02 eV and a dipole correction. Each gas is one molecule in a box, at the same cutoff. Structures were converged on r²SCAN+rVV10's own forces, to 0.03 eV/Å unless a doubt says otherwise, by our optimiser, in which a learned potential only chooses the next point. Each energy is then a single point with a search for lower electronic states, magnetic ones included. The values in HSE06-D3(BJ), rev-vdW-DF2, RPBE and ωB97M-V are such single points on r²SCAN+rVV10's structures, and not those methods' own minima or saddles. RPBE has no dispersion term, so can put a state that dispersion binds, as it does a large adsorbed molecule, far too high.", "search": "Each changed surface was searched with the potential PET-MAD-S 1.6, learned from r²SCAN without spin, with D3(BJ) added, in 144 to 480 relaxations from random starts, short hot dynamics, ligands placed anew and hops of anions. Only forms in which every ligand is whole and bonded to the reacting atom, and no other metal atom has moved by over 1.6 Å, were counted. Those counts include a deeper search, from new starts and with more moves of anions, for the surface without its La atom and 3 F. The vacancy was also searched without the limit on moves, which gained 0.1 eV at most. Molecules' shapes and spins were searched with the learned potential OrbMol-v2. DFT relaxed the lowest one or few of each, and its own lowest is given. A lower form may exist.", "crystal": "The bulk crystal is LaF₃ in the space group P-3c1, relaxed in r²SCAN+rVV10, with a 4×4×3 mesh of k-points."}, "known_errors": ["This sort of step hasn't been checked against measurements on surfaces.", "A search with twice the effort and another seed led DFT to a form of one of the changed surfaces over 0.1 eV lower in 11 of 46 repeated cases (by up to 1.33 eV). Those repeats were made without any deeper search. On halides, slabs with 1.5 to 2.1 times the atoms changed 12 cases' energies by 0.076 eV on average (2.1% of their mean size), and by at most 0.22. VASP, on the same structures and where it found the same total moments, changed 26 cases' energies by 0.035 eV on average (1.3% of their mean size), and by at most 0.18. A finer k-mesh changed 24 cases' energies by 0.007 eV on average (0.2% of their mean size), and by at most 0.08.", "With two or more ligands on the atom, one search alone can miss a far lower form. ", "Molecules and crystals passed our check of the changes between like cases, against measured or tabulated enthalpies, which include the vibrations that these energies lack. r²SCAN+rVV10's mean errors, with their shares of the enthalpies' mean size, were 0.17 eV (5%) for 19 sublimations of halides, 0.10 eV (9%) for 13 gaseous dimers and adducts, 0.31 eV (33%) for 9 gas reactions that each exchange two to four F for Cl (half of it from InF₃ alone) and 0.33 eV (35%) for 4 reactions that form gaseous acetylacetonates. In the first two groups its values mostly lie above the enthalpies. On r²SCAN+rVV10's structures the four shares were 4, 8, 50 and 52% in HSE06-D3(BJ); 11, 10, 39 and 46% in rev-vdW-DF2; 43, 42, 41 and 53% in RPBE; 4, 5, 35 and 24% in ωB97M-V.", "Energies are electronic ones, extrapolated to no smearing, with no zero-point, thermal or entropy terms and no spin–orbit coupling. They hold for this slab and coverage, and the slab's size wasn't varied for this case.", "These are differences between minima. No barrier was calculated, nor any decomposition of the ligands, and each gas is the one written molecule, though some would condense or form larger ones."], "values": [{"quantity": "energy for the atom to leave as its plain halide", "definition": "[the starting surface] → [the surface without its La atom and 3 F] + LaF₃", "eV": {"r²SCAN+rVV10": 6.3, "HSE06-D3(BJ)": 5.88, "rev-vdW-DF2": 5.32, "RPBE": 3.04, "ωB97M-V": 6.5}, "agreement": "The 4 methods with dispersion agree on the sign, and span 1.18 eV, or 19% of r²SCAN+rVV10's value. RPBE, without dispersion, has the same sign as r²SCAN+rVV10."}, {"quantity": "energy of the whole removal from this site", "definition": "[the starting surface] + 2 N₂H₄ → [the surface without its La atom and 3 F] + LaF₃(N₂H₄)₂", "eV": {"r²SCAN+rVV10": 4.18, "HSE06-D3(BJ)": 3.87, "rev-vdW-DF2": 3.38, "RPBE": 1.77, "ωB97M-V": 4.39}, "agreement": "The 4 methods with dispersion agree on the sign, and span 1.01 eV, or 24% of r²SCAN+rVV10's value. RPBE, without dispersion, has the same sign as r²SCAN+rVV10."}, {"quantity": "energy of the whole removal from the bulk crystal", "definition": "[one La atom's share of the bulk crystal] + 2 N₂H₄ → LaF₃(N₂H₄)₂", "eV": {"r²SCAN+rVV10": 2.44, "HSE06-D3(BJ)": 2.41, "rev-vdW-DF2": 1.99, "RPBE": 1.11, "ωB97M-V": 2.62}, "agreement": "The 4 methods with dispersion agree on the sign, and span 0.63 eV, or 26% of r²SCAN+rVV10's value. RPBE, without dispersion, has the same sign as r²SCAN+rVV10."}], "notes": ["In 144 relaxations, from the site as it was prepared, the potential found no minimum for the La atom with 2 N₂H₄ on it, or for a state on the way to it. Most often a ligand was no longer bonded to the reacting atom. So the values that need it aren't given."], "states": {"about": "All of these are r²SCAN+rVV10's, unless a key names another method. An atom's number is its place in the cell, and a bonded neighbour is any atom within about 1.3 times the sum of the covalent radii. A slab's gap and edges are those of the whole thin slab at its k-points, surface states and underside included, so they aren't the material's own. Where a molecule has no bound empty level, its LUMO is a state of its box. The dipole is the whole cell's, and is positive where its positive end is on top. Numbers differ from state to state. Positions are those of the reacting atom, its ligands and their bonded neighbours, or of the atoms around a vacancy, with the vacuum along +z.", "each": [{"state": "the starting surface", "formula": "La₂₇F₈₁", "bonded_neighbours_Å": {"La27": "9 F at 2.37 to 2.97"}, "bonds_that_tie_it_to_the_surface_Å": {"La27": [2.37, 2.41, 2.42, 2.43, 2.48, 2.49, 2.51, 2.59, 2.97]}, "bader_charges_e": {"La27": 2.39}, "gap_eV": {"r²SCAN+rVV10": 6.93, "HSE06-D3(BJ)": 9.03}, "band_edges_from_the_vacuum_eV": {"r²SCAN+rVV10": {"highest_filled": -8.97, "lowest_empty": -2.04}, "HSE06-D3(BJ)": {"highest_filled": -10.04, "lowest_empty": -1.01}}, "dipole_e_Å": 0.01, "positions_Å": "La27 4.07 2.27 14.47; F65 6.55 1.16 13.26; F75 4.26 2.13 12.07; F83 3.93 4.47 13.26; F84 1.91 1.52 13.26; F85 4.13 0.00 13.67; F86 2.06 3.58 15.10; F87 6.19 3.58 14.66; F98 5.65 0.96 15.67; F99 2.54 0.83 15.67"}, {"state": "the surface with 1 N₂H₄ on its La atom", "formula": "La₂₇N₂H₄F₈₁", "other_starts_relaxed_by_dft_lie_higher_by_eV": [0.12], "bonded_neighbours_Å": {"La27": "9 F at 2.41 to 2.94, N109 2.67"}, "bonds_that_tie_it_to_the_surface_Å": {"La27": [2.41, 2.44, 2.47, 2.48, 2.49, 2.51, 2.54, 2.61, 2.94]}, "ligands'_bonds_to_metal_atoms_Å": ["N₂H₄: N109–La27 2.67"], "rise_from_its_starting_place_Å": 0.05, "bader_charges_e": {"La27": 2.37, "N109": -0.77, "sum over the ligands": 0.07}, "gap_eV": {"r²SCAN+rVV10": 4.87, "HSE06-D3(BJ)": 6.51}, "dipole_e_Å": 0.38}, {"state": "N₂H₄", "formula": "N₂H₄", "other_starts_relaxed_by_dft_lie_higher_by_eV": [0.12], "bader_charges_e": {"N1": -0.69}}, {"state": "the surface without its La atom and 3 F", "formula": "La₂₆F₇₈", "other_starts_relaxed_by_dft_lie_higher_by_eV": [0.05, 0.15], "bonded_neighbours_Å": {"F82": "La15 2.37, La26 2.47, La14 2.67", "F73": "La25 2.37, La26 2.58, La24 2.66", "F81": "La5 2.45, La24 2.46, La22 2.61", "F94": "La7 2.43, La19 2.55, La25 2.61", "F84": "La19 2.33, La22 2.37", "F83": "La7 2.31, La14 2.42", "F95": "La14 2.32, La15 2.37", "La15": "8 F at 2.37 to 2.96"}, "gap_eV": {"r²SCAN+rVV10": 6.39, "HSE06-D3(BJ)": 8.53}, "dipole_e_Å": 0.2, "positions_Å": "La15 0.14 2.26 14.46; F73 4.30 2.24 11.92; F81 4.04 4.77 13.41; F82 2.01 1.29 13.35; F83 4.10 -0.75 15.29; F84 -5.83 3.83 15.07; F94 6.53 1.07 13.49; F95 1.17 0.60 15.81"}, {"state": "LaF₃(N₂H₄)₂", "formula": "LaN₄H₈F₃", "other_starts_relaxed_by_dft_lie_higher_by_eV": [0.05], "bonded_neighbours_Å": {"La1": "F4 2.15, F2 2.19, F3 2.19, N5 2.71, N11 2.74, N6 2.76"}, "bader_charges_e": {"La1": 2.23, "F2": -0.79, "F3": -0.79, "F4": -0.78, "N5": -0.76, "N11": -0.74}, "homo_lumo_gap_eV": {"r²SCAN+rVV10": 6.09, "HSE06-D3(BJ)": 6.66}, "positions_Å": "La1 9.80 7.99 8.54; F2 9.30 6.33 9.89; F3 9.15 8.12 6.45; F4 11.65 8.95 9.07; N5 7.19 8.70 8.71; N6 7.81 9.87 8.16; H7 6.29 8.49 8.28; H8 7.06 8.83 9.72; H9 7.96 9.68 7.17; H10 7.24 10.71 8.26; N11 9.26 9.04 11.01; N12 8.13 8.34 11.56; H13 10.12 8.85 11.52; H14 9.09 10.04 11.07; H15 8.26 7.37 11.27; H16 8.14 8.37 12.58"}, {"state": "LaF₃", "formula": "LaF₃", "bonded_neighbours_Å": {"La1": "F2 2.10, F3 2.10, F4 2.10"}, "bader_charges_e": {"La1": 2.24, "F4": -0.75}}]}, "run_times": ["r²SCAN+rVV10 relaxation in our DFT code, with the learned potential PET-MAD choosing the steps, 9 runs (104 to 114 atoms): 36 to 186 s each on 16 vCPUs (AMD EPYC, Intel Xeon).", "r²SCAN+rVV10 single point in our DFT code, with a search for lower electronic states, 9 runs (104 to 114 atoms): 54 to 210 s each on 16 vCPUs (AMD EPYC, Intel Xeon, Intel Xeon 6975P-C).", "search for low forms with the learned potential PET-MAD and D3(BJ), 6 runs (104 to 114 atoms): 917 to 3,701 s each on 16 vCPUs (AMD EPYC, Intel Xeon).", "search for low forms with the learned potential PET-MAD and D3(BJ) (108 atoms): 1,878 s on 32 vCPUs (AMD EPYC).", "rev-vdW-DF2 single point in our DFT code, with a search for lower electronic states, 4 runs (104 to 114 atoms): 42 to 82 s each on 16 vCPUs (AMD EPYC).", "RPBE single point in our DFT code, with a search for lower electronic states, 4 runs (104 to 114 atoms): 34 to 83 s each on 16 vCPUs (AMD EPYC, Intel Xeon).", "HSE06-D3(BJ) single point in our DFT code, with a search for lower electronic states, 2 runs (104 to 108 atoms): 15 to 16 s each on one H100.", "ωB97M-V single point in our DFT code, with a search for lower electronic states, 3 runs (104 to 108 atoms): 33 to 36 s each on one H200.", "HSE06-D3(BJ) single point in our DFT code, with a search for lower electronic states (114 atoms): 603 s on 16 vCPUs (Intel Xeon).", "ωB97M-V single point in our DFT code, with a search for lower electronic states (114 atoms): 1,436 s on 16 vCPUs (AMD EPYC).", "search for a molecule's low forms with the learned potential OrbMol-v2, 3 runs (4 to 16 atoms): 17 to 88 s each on 8 vCPUs (AMD EPYC).", "r²SCAN+rVV10 relaxation of a molecule in our DFT code, with the learned potential OrbMol-v2 choosing the steps, 5 runs (4 to 16 atoms): 25 to 159 s each on 16 vCPUs (AMD EPYC, Intel Xeon).", "r²SCAN+rVV10 single point of a molecule in our DFT code, with a search for lower electronic states, 3 runs (4 to 6 atoms): 27 to 31 s each on 8 vCPUs (AMD EPYC).", "rev-vdW-DF2 single point of a molecule in our DFT code, with a search for lower electronic states, 2 runs (4 to 6 atoms): 22 to 45 s each on 8 vCPUs (AMD EPYC).", "RPBE single point of a molecule in our DFT code, with a search for lower electronic states, 2 runs (4 to 6 atoms): 13 to 24 s each on 8 vCPUs (AMD EPYC).", "HSE06-D3(BJ) single point of a molecule in our DFT code, with a search for lower electronic states, 2 runs (4 to 6 atoms): 21 to 27 s each on 8 vCPUs (AMD EPYC).", "ωB97M-V single point of a molecule in our DFT code, with a search for lower electronic states, 2 runs (4 to 6 atoms): 74 to 84 s each on 8 vCPUs (AMD EPYC).", "r²SCAN+rVV10 single point of a molecule in our DFT code, with a search for lower electronic states, 2 runs (16 atoms): 35 to 54 s each on 16 vCPUs (AMD EPYC, Intel Xeon).", "rev-vdW-DF2 single point of a molecule in our DFT code, with a search for lower electronic states (16 atoms): 37 s on 16 vCPUs (AMD EPYC).", "RPBE single point of a molecule in our DFT code, with a search for lower electronic states (16 atoms): 18 s on 16 vCPUs (AMD EPYC).", "HSE06-D3(BJ) single point of a molecule in our DFT code, with a search for lower electronic states (16 atoms): 122 s on 16 vCPUs (Intel Xeon Platinum 8259CL).", "ωB97M-V single point of a molecule in our DFT code, with a search for lower electronic states (16 atoms): 200 s on 16 vCPUs (Intel Xeon).", "HSE06-D3(BJ) single point in our DFT code, with a search for lower electronic states (104 atoms): 16 s on one H200.", "r²SCAN+rVV10 single point of the bulk crystal in our DFT code, with a search for lower electronic states (24 atoms): 11 s on 16 vCPUs (AMD EPYC).", "rev-vdW-DF2 single point of the bulk crystal in our DFT code, with a search for lower electronic states (24 atoms): 9 s on 16 vCPUs (AMD EPYC).", "RPBE single point of the bulk crystal in our DFT code, with a search for lower electronic states (24 atoms): 9 s on 16 vCPUs (AMD EPYC).", "HSE06-D3(BJ) single point of the bulk crystal in our DFT code, with a search for lower electronic states (24 atoms): 364 s on 16 vCPUs (AMD EPYC).", "ωB97M-V single point of the bulk crystal in our DFT code, with a search for lower electronic states (24 atoms): 36 s on one H200."]}